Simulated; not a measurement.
{"formula": "Pb2UO5", "space_group": "C2/c", "property": "electric field gradients and quadrupole couplings", "method": {"name": "r²SCAN", "program": "dft", "known_error": "In our tests on 74 crystals, 83 quadrupole couplings of various elements lay typically 10% from the measured ones, and within 25% four times in five, though small ones can be far off."}, "notes": ["The gradients are for atoms at rest. Vzz is the tensor's principal value of largest size. A coupling is the size of eQVzz/h, for the isotope's tabulated quadrupole moment Q (Stone, IAEA, INDC(NDS)-0833, 2021). A site's number counts its element's sites in the structure's order. The gradients are calculated with harder PAW data than usual, which can change the gradients at elements other than U by about a tenth.", "Spin–orbit coupling is left out, which can move the gradients at and beside Pb and U. In our tests it moved some heavy elements' by next to nothing, and Bi's in Bi₂Se₃ by over half.", "The remaining notes are on the crystal's structure and ground state.", "Where empty 5f levels set the gap, that in r²SCAN can be far narrower than a hybrid functional's, and we haven't tested it against measurement.", "With spin–orbit coupling a gap in r²SCAN is usually too narrow, so it needn't be nearer the real one than the gap without."], "caution": "Some of these results are doubtful; see the notes after them.", "structure": {"cell": {"a": 11.594, "b": 5.912, "c": 8.445, "beta": 112.44}, "sites": [["Pb", "8f", 0.1727, 0.4909, 0.3303], ["U", "4a", 0, 0, 0], ["O", "4e", 0, 0.0611, 0.25], ["O", "8f", 0.1403, 0.2279, 0.0526], ["O", "8f", 0.1448, 0.2375, 0.5968]], "relaxed_in": "r²SCAN", "starting_structure": "a calculated one from the Alexandria database"}, "values": {"sites": {"Pb": {"Vzz_1e21_V_per_m2": 14.6, "asymmetry": 0.7}, "U": {"Vzz_1e21_V_per_m2": 31.3, "asymmetry": 0.42, "Vzz_axis": "at 43° to its shortest bond (to O)"}, "O1": {"Vzz_1e21_V_per_m2": -2.12, "asymmetry": 0.8, "isotope": "17O", "quadrupole_coupling_size_MHz": 1.31, "highest_NQR_line_MHz": 0.358}, "O2": {"Vzz_1e21_V_per_m2": 1.08, "asymmetry": 0.83, "isotope": "17O", "quadrupole_coupling_size_MHz": 0.669, "highest_NQR_line_MHz": 0.182}, "O3": {"Vzz_1e21_V_per_m2": -1.5, "asymmetry": 0.69, "isotope": "17O", "quadrupole_coupling_size_MHz": 0.931, "highest_NQR_line_MHz": 0.259}}}, "ground_state": {"method": "r²SCAN", "program": "dft", "energy_above_hull_meV_per_atom": 17, "magnetic_order": "none"}, "notes_on_the_results": {"notes": ["Where the asymmetry is near 1, Vzz's sign and axis say little.", "The remaining notes are on the crystal's structure and ground state.", "The crystal's relaxation moved far from the starting structure.", "Started from a learned potential's guess instead, DFT relaxes the crystal into another form, with space group C2/c and 17.11 Å³ per atom, which is 5 meV per atom lower."]}, "run_times": {"this_property": ["r²SCAN single point with electric field gradients (16 atoms, 189 k-points, 800 eV cutoff): 45 s on 16 vCPUs (Intel Xeon)."]}}